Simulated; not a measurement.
{"formula": "RbTl(SO4)2", "space_group": "R32", "property": "piezoelectric response", "method": {"name": "r²SCAN, from the Berry phases and stresses of strained cells, the Born charges and the vibrations at Γ, at 0 K", "program": "dft", "known_error": "In our tests of r²SCAN on three crystals like wurtzite, d₃₃ was 2 to 20% from the measured one, and a soft crystal's coefficients, or those whose electrons' and atoms' parts largely cancel, can be much further off."}, "notes": ["The values leave out spin–orbit coupling.", "The remaining notes are on the crystal's structure and ground state.", "A real form can lie above another if it is made at high pressure or temperature. DFT can also misrank two forms, as r²SCAN puts rutile above anatase, and hcp Co above bcc.", "The gap in r²SCAN is typically 20 to 30% too narrow, by our tests."], "values": {"largest_longitudinal_e_C_per_m2": null, "largest_longitudinal_d_pC_per_N": null, "largest_shear_d_pC_per_N": null, "size_of_hydrostatic_d_pC_per_N": null, "largest_longitudinal_g_mV_m_per_N": null, "largest_thickness_coupling_k2_percent": null, "largest_shear_thickness_coupling_k2_percent": null, "largest_clamped_film_e31f_C_per_m2": null, "largest_harvesting_figure_GPa": null, "e_C_per_m2": null, "d_pC_per_N": null}, "structure": {"cell": {"a": 4.903, "c": 25.857}, "sites": [["Rb", "3a", 0, 0, 0], ["Tl", "3b", 0, 0, 0.5], ["S", "6c", 0, 0, 0.2415], ["O", "6c", 0, 0, 0.2976], ["O", "18f", 0.0052, 0.7159, 0.2219]], "relaxed_in": "r²SCAN", "starting_structure": "a calculated one from the Materials Project"}, "ground_state": {"method": "r²SCAN", "program": "dft", "energy_above_hull_meV_per_atom": 13, "magnetic_order": "none"}, "notes_on_the_results": {"notes": ["No reliable coefficients were found. A vibration at Γ is imaginary, at 57i cm⁻¹, so in r²SCAN the crystal would distort, unless zero-point motion or heat holds it. The response to a strain is given only at a minimum. That vibration's kinetic energy is 79% O. Moving the atoms along the vibration at 57i cm⁻¹ would lower the space group to C2, or further, depending on how its components are combined.", "The remaining notes are on the crystal's structure and ground state.", "The crystal lies 13 meV per atom above another structure of this formula, one from OQMD in space group C2."]}, "run_times": {"this_property": ["r²SCAN DFPT Γ-point phonons, permittivity and Born charges with their ground state (12 atoms, 108 k-points, further k-points of its own for the field's response): 29 s on 16 vCPUs (AMD EPYC)."]}}